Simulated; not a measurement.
{"formula": "NbS3", "space_group": "P-1", "property": "point defect", "of": {"defect": "P on S's site", "site": ["S", "2i", 0.0352, 0.133, 0.837]}, "method": {"name": "r²SCAN+rVV10 supercell at one k-point, searched from several starting structures in PBEsol, corrected for its size, and set against HSE06's band edges", "program": "VASP 6.6.1, with our DFT code for the band edges and the permittivity, and pydefect 0.10.1 for the correction", "known_error": "Twenty-four acceptors' levels were 0.26 eV from measured ones on average, and mostly too deep; formation energies were 0.5 eV off for Schottky and Frenkel pairs, nearly all in halides, and a like calculation of neutral oxygen vacancies was 0.8 eV off."}, "caution": "Some of these results are doubtful; see the notes after them.", "values": {"host_band_gap_eV": 1.09, "stable_charges": [1, 0, -1], "transition_levels": [{"charges": "+1/0", "above_valence_band_eV": 0.54, "below_conduction_band_eV": 0.55}, {"charges": "0/-1", "above_valence_band_eV": 0.93, "below_conduction_band_eV": 0.16}], "formation_energy_with_fermi_level_at_valence_band_top_eV": {"+1": 0.64, "0": 1.18, "-1": 2.12}, "formation_energy_with_fermi_level_in_mid_gap_eV": 1.18, "growth_for_these_energies": {"favours_the_defect": "most", "chemical_potentials_from_elements_at_0_K_eV": {"P": -0.77, "S": -0.13}, "in_equilibrium_with": ["solid NbS₂ from the Materials Project", "solid Nb₂PS₁₀ from the Materials Project"]}, "unpaired_electrons": {"+1": 0, "0": 1, "-1": 0}, "capture_of_a_carrier": {"charge_before": -1, "captures": "hole", "zero_phonon_line_eV": 0.93, "relaxation_energy_eV": 0.2, "mean_phonon_energy_meV": 29, "huang_rhys_factor": 7.0, "classical_barrier_to_nonradiative_capture_eV": 0.65, "emission_peak_if_radiative_eV": 0.73, "emission_width_at_300_K_eV": 0.25}}, "structure": {"cell": {"a": 4.995, "b": 6.755, "c": 9.184, "alpha": 90.07, "beta": 97.19, "gamma": 90.02}, "sites": [["Nb", "2i", 0.2137, 0.0973, 0.3447], ["Nb", "2i", 0.2166, 0.6492, 0.3537], ["S", "2i", 0.0244, 0.6229, 0.8127], ["S", "2i", 0.0352, 0.133, 0.837], ["S", "2i", 0.26, 0.3661, 0.544], ["S", "2i", 0.2651, 0.8856, 0.5633], ["S", "2i", 0.3661, 0.8678, 0.1564], ["S", "2i", 0.3779, 0.3764, 0.1857]], "relaxed_in": "r²SCAN+rVV10", "starting_structure": "a calculated one from the Materials Project"}, "ground_state": {"method": "r²SCAN+rVV10", "program": "our DFT code", "energy_above_hull_meV_per_atom": 21, "magnetic_order": "none"}, "notes_on_the_results": {"notes": ["Charges from +1 to −1 were calculated, in a supercell of 64 atoms whose images lie 11.4 Å apart. There, at one mean-value k-point, away from Γ, VASP relaxed ten defect structures with PBEsol, and then, with r²SCAN+rVV10, the best at each charge that the defect held. A relaxation stops, often at its first step in the second functional, once it is predicted to gain under 4 meV more in the first or 8 meV in the second, and that gain is counted. One that runs out of steps may have up to 50 meV left. The size correction (after Kumagai and Oba) uses a static permittivity of 6.5 to 13.2 by axis. Of three sites it is on the one that is lowest at a charge of −1, by 0.10 and 0.67 eV in PBEsol. Its other charges were started only there, and on another site its levels may differ. Of the six sites that S has, only three were calculated.", "Aligned by the mean electrostatic potential, HSE06's valence-band top lies 0.36 eV below r²SCAN+rVV10's, and its conduction-band bottom 0.28 eV above r²SCAN+rVV10's, whose gap is 0.45 eV with the supercell's settings. Unless it is said below, a deep level stays put while those edges move, so its depth changes by that edge's shift.", "At a charge of −1, it has 1 S at 2.06 Å, where S had 1 S at 2.01 Å. At a charge of 0, with one unpaired electron and 74% of the atoms' spin on two Nb, it has 1 S at 2.07 Å and 2 Nb at 2.50 Å, where S had 1 S at 2.01 Å and 2 Nb at 2.50 Å. At a charge of +1, it has 1 S at 2.07 Å and 2 Nb at 2.50 to 2.53 Å, where S had 1 S at 2.01 Å and 2 Nb at 2.50 Å.", "At a charge of −1 the defect can capture a hole from the valence-band top, which frees 0.93 eV. The atoms then move, by 1.7 amu^½ Å in mass-weighted distance, and give 0.20 eV to phonons, so the emission peaks at 0.73 eV. By the forces that set off that motion, the phonons' mean energy is 29 meV, and so the Huang–Rhys factor is 7.0. That makes the band 0.18 eV wide at half its height in the cold, and 0.25 eV at 300 K. The two states' parabolas cross 0.65 eV up, which is the classical barrier to capture without light. Any error in HSE06's gap passes into these energies. Stiff modes rule the phonons' mean energy, so the Huang–Rhys factor is a lower bound. In our tests in GaN, this method's emission peaks were 0.15 to 0.9 eV too low.", "The level (0/−1) lies inside r²SCAN's own conduction band, and would leave the gap if it moved with that edge to HSE06's. Only the nearest neighbours are listed, so longer bonds may be left out.", "The remaining notes are on the crystal's structure and ground state.", "The crystal lies 21 meV per atom above another structure of this formula, one from the Materials Project in space group P2_1/m.", "In r²SCAN+rVV10, a gap as narrow as this crystal's is often half the real one, or less."]}, "run_times": {"this_property": ["Our DFT code, r²SCAN single point, 2 runs (16 atoms): 10 s (36 k-points) and 17 s (128 k-points) on 4 vCPUs.", "Our DFT code, r²SCAN single point with band energies, 2 runs (16 atoms, 84 k-points): 8 s (bands at 76 k-points) and 23 s (bands at 230 k-points) on 16 vCPUs.", "Our DFT code, r²SCAN single point with band energies, 3 runs (16 atoms): from 12 s (84 k-points, bands at 30 k-points) to 19 s (84 k-points, bands at 15 k-points) on 4 vCPUs, summing to 49 s.", "Our DFT code, HSE06 single point with band energies (16 atoms, 64 k-points, bands at 5 k-points): 87 s on 32 vCPUs (AMD EPYC).", "Our DFT code, r²SCAN DFPT Γ-point phonons, permittivity and Born charges with their ground state (16 atoms, 128 k-points, further k-points of its own for the field's response): 3.3 min on 16 vCPUs (AMD EPYC).", "pydefect, finite-size charge corrections, 11 runs: 2 to 4 s each on 4 vCPUs (AMD EPYC), summing to 31 s.", "Its runs, timed or not, include those on the perfect crystal, and any on an element, but not those behind its hull of competing phases."]}}